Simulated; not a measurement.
{"formula": "BaZr2F10", "space_group": "C2/c", "property": "band gap under pressure", "method": {"name": "r²SCAN, from cells of slightly less and more volume with the shape and atoms relaxed, at 0 K", "program": "dft", "known_error": "In our tests of r²SCAN on nine mostly stiff crystals without moments, the gap's dE/d ln V was on average 1.0 eV from the measured one and its dE/dP 7 meV per GPa, though a soft crystal's error per GPa can be many times that."}, "notes": ["The remaining notes are on the crystal's structure and ground state.", "The gap of a halide in r²SCAN is typically 25 to 35% too narrow, by our tests."], "structure": {"cell": {"a": 6.074, "b": 15.644, "c": 8.779, "beta": 106.65}, "sites": [["Ba", "4e", 0, 0.0699, 0.25], ["Zr", "8f", 0.1874, 0.3447, 0.0972], ["F", "4e", 0, 0.2988, 0.25], ["F", "4e", 0, 0.7987, 0.25], ["F", "8f", 0.1121, 0.3602, 0.5636], ["F", "8f", 0.1487, 0.2068, 0.0701], ["F", "8f", 0.194, 0.0552, 1.0001], ["F", "8f", 0.2412, 0.4328, 0.2663]], "relaxed_in": "r²SCAN", "starting_structure": "a measured one from the Crystallography Open Database"}, "values": {"gap_slope_with_pressure_meV_per_GPa": 66.6, "gap_slope_with_log_volume_eV": -2.6, "least_direct_gap_slope_with_log_volume_eV": -2.98, "hydrostatic_bulk_modulus_GPa": 39.0}, "ground_state": {"method": "r²SCAN", "program": "dft", "energy_above_hull_meV_per_atom": 14, "band_gap_eV": 6.79, "magnetic_order": "none"}, "notes_on_the_results": {"notes": ["With 2% less and more volume (steps of 0.02 in ln V), and the shape and atoms relaxed, the pressure changes by +0.81 and −0.75 GPa, which is a bulk modulus of 39.0 GPa. Each 1% of volume changes a by 0.42%, b by 0.40% and c by 0.15%, and the angles too.", "The r²SCAN gap changes by +52 meV when squeezed and by −51 meV when stretched, so dE/d ln V is −2.60 eV and dE/dP is 66.6 meV per GPa.", "The least direct gap changes by +62 meV when squeezed and by −58 meV when stretched, so its dE/d ln V is −2.98 eV and its dE/dP is 76.5 meV per GPa."]}, "run_times": {"this_property": ["r²SCAN relaxation in a fixed cell, 9 runs (26 atoms, 96 k-points): from 26 s (4 steps) to 39 s (6 steps) on 16 vCPUs, summing to 4.7 min.", "r²SCAN single point with band energies, 3 runs (26 atoms, 24 k-points, bands at 34 k-points): 8 to 11 s each on 16 vCPUs (AMD EPYC), summing to 30 s.", "Together these used 83 vCPU-minutes."]}}